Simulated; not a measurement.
{"formula": "HfCoGe", "space_group": "Pnma", "property": "orbital make-up of the electronic states", "method": {"name": "r²SCAN, with Löwdin's projections of the states", "program": "our DFT code", "known_error": "In our tests on 61 crystals, our DFT code and VASP agreed within 0.05 eV on a centre and 1 point on a share nine times in ten, but another choice of orbitals often changes a share by 10 to 60% of itself, and typically moves a centre by 0.1 eV, or by 0.3 for an early metal's d and 0.7 for a metal's p."}, "notes": ["Our DFT code projects the states on free atoms' orbitals, made orthogonal by Löwdin's method, and our own script averages over energy, so counts and shares are approximate.", "A shell's centre is the mean energy of the middle 80% of its filled states, over all its element's atoms, and its marks are the means around their 10% and 90% points. Its count includes its share of the bonds, so a formally empty shell has one too.", "Energies are from the Fermi level, and states are counted down to −12 eV, or −17 for Hf 5d, Ge 4s and Ge 4p. A shell may have gaps between its marks, so its centre is a mean and needn't be a level. Weight in a distant band can pull a mark far out, and the centre too.", "Densities of states are of both spins, and are converged to about 5%, except beside narrow peaks and in dips. Those at the Fermi level are averaged over about 0.1 eV, so beside a steep edge they take in its tail.", "The rest of the states lies in shells that aren't named, such as most elements' outer s, or in no orbital, as between the atoms. Most metals' empty p shells aren't projected on, so their neighbours' counts and shares take in part of that weight.", "These states are calculated without spin–orbit coupling, which would split Hf 5d.", "The remaining notes are on the crystal's structure and ground state.", "r²SCAN can give a metal moments that are too large, or that the real one lacks, and can choose the wrong order."], "caution": "The crystal's structure or ground state is in some doubt; see the notes after the results.", "structure": {"cell": {"a": 6.437, "b": 3.98, "c": 7.08}, "sites": [["Hf", "4c", 0.0019, 0.25, 0.2016], ["Co", "4c", 0.1523, 0.25, 0.5645], ["Ge", "4c", 0.2766, 0.25, 0.8935]], "relaxed_in": "r²SCAN", "starting_structure": "a calculated one from the Materials Project"}, "values": {"filled_shells": {"Hf 5d": {"electrons_per_atom": 3.1, "centre_eV": -2.73, "lower_mark_eV": -7.4, "upper_mark_eV": -0.6}, "Co 3d": {"electrons_per_atom": 7.9, "centre_eV": -2.03, "lower_mark_eV": -3.8, "upper_mark_eV": -0.7}, "Ge 4s": {"electrons_per_atom": 1.3, "centre_eV": -9.7, "lower_mark_eV": -10.9, "upper_mark_eV": -6.3}, "Ge 4p": {"electrons_per_atom": 3.2, "centre_eV": -3.73, "lower_mark_eV": -5.9, "upper_mark_eV": -1.2}}, "states_at_the_fermi_level_per_eV_per_atom": 0.41, "mean_states_per_eV_per_atom_in_ranges_from_the_fermi_level": {"−1.5 to 0 eV": 0.92, "−0.3 to 0 eV": 0.38, "0 to 0.3 eV": 0.42, "0 to 1.5 eV": 0.51}, "shares_at_the_fermi_level_percent": {"Hf 5d": 43, "Co 3d": 43, "Ge 4p": 9, "Ge 4s": 1, "the rest": 4}, "states_at_the_fermi_level_per_eV_per_atom_of_its_element": {"Hf 5d": 0.52, "Co 3d": 0.52, "Ge 4s": 0.008, "Ge 4p": 0.11}}, "ground_state": {"method": "r²SCAN", "program": "our DFT code", "energy_above_hull_meV_per_atom": 0, "magnetic_order": "ferromagnetic"}, "notes_on_the_results": {"notes": ["Within 1.5 eV of the Fermi level the density of states, per eV and atom and averaged over about 0.1 eV, is highest (1.48) at the lower end of that range. Within 1.5 eV of the Fermi level it is lowest (0.36) at −0.15 eV.", "The remaining notes are on the crystal's structure and ground state.", "Learned potentials relaxed some other structures of this formula and put them higher, and DFT didn't calculate them, so one may still be lower."]}, "run_times": {"this_property": ["Our DFT code, r²SCAN single point with density of states (12 atoms, 270 k-points, 1,700-point k-mesh for the density of states, spin-polarised): 3.1 min on 16 vCPUs (AMD EPYC)."]}}